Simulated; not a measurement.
{"formula": "HfPt6Al", "space_group": "P4/mmm", "property": "Bader charges", "method": {"name": "r²SCAN, with Bader's analysis of the density", "program": "our DFT code", "known_error": "In our tests on over 100 crystals, our DFT code's and VASP's mean charges of an element differed by 0.01 e in the median, and by about 0.3 e at most, in perchlorates, where our DFT code's match a calculation with all the electrons."}, "notes": ["A Bader charge is not an oxidation state: in a salt it's usually smaller, and in an alloy it also counts how the atoms share the space.", "Our own script averages the atoms' charges, and gives any maximum of the density on a bond between two like atoms of a non-metal or metalloid to those atoms.", "Electrons between the atoms, as in an electride, count as an atom's unless the density has a maximum there.", "The values leave out spin–orbit coupling."], "structure": {"cell": {"a": 3.961, "c": 7.856}, "sites": [["Hf", "1a", 0, 0, 0], ["Pt", "1c", 0.5, 0.5, 0], ["Pt", "1d", 0.5, 0.5, 0.5], ["Pt", "4i", 0, 0.5, 0.2552], ["Al", "1b", 0, 0, 0.5]], "relaxed_in": "r²SCAN", "starting_structure": "a calculated one from the Alexandria database"}, "values": {"mean_charges_e": {"Hf": 2.0, "Pt": -0.68, "Al": 2.1}, "mean_basin_volumes_Å3": {"Hf": 11.2, "Pt": 17.8, "Al": 5.6}}, "ground_state": {"method": "r²SCAN", "program": "our DFT code", "energy_above_hull_meV_per_atom": 0, "magnetic_order": "none"}, "run_times": {"this_property": ["Our DFT code, r²SCAN single point with Bader charges (8 atoms, 810 k-points): 27 s on 4 vCPUs (AMD EPYC)."]}}